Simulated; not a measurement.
{"formula": "SrMg3In2", "space_group": "C2/m", "property": "orbital make-up of the electronic states", "method": {"name": "r²SCAN, with Löwdin's projections of the states", "program": "our DFT code", "known_error": "In our tests on 61 crystals, our DFT code and VASP agreed within 0.05 eV on a centre and 1 point on a share nine times in ten, but another choice of orbitals often changes a share by 10 to 60% of itself, and typically moves a centre by 0.1 eV, or by 0.3 for an early metal's d and 0.7 for a metal's p."}, "notes": ["Our DFT code projects the states on free atoms' orbitals, made orthogonal by Löwdin's method, and our own script averages over energy, so counts and shares are approximate.", "A shell's centre is the mean energy of the middle 80% of its filled states, over all its element's atoms, and its marks are the means around their 10% and 90% points. Its count includes its share of the bonds, so a formally empty shell has one too.", "Energies are from the Fermi level, and states are counted down to −17 eV. A shell may have gaps between its marks, so its centre is a mean and needn't be a level. Weight in a distant band can pull a mark far out, and the centre too.", "Densities of states are of both spins, and are converged to about 5%, except beside narrow peaks and in dips. Those at the Fermi level are averaged over about 0.1 eV, so beside a steep edge they take in its tail.", "The rest of the states lies in shells that aren't named, such as most elements' outer s, or in no orbital, as between the atoms. Most metals' empty p shells aren't projected on, so their neighbours' counts and shares take in part of that weight.", "The empty d shell of Sr is projected on for the shares, and not for the counts.", "The d shell of Sr is wide enough to take in part of the neighbours' states, so its weight at the Fermi level can be too high.", "These states are calculated without spin–orbit coupling, which would split In 5p."], "structure": {"cell": {"a": 17.156, "b": 4.739, "c": 8.996, "beta": 115.5}, "sites": [["Sr", "4i", 0.1485, 0, 0.0639], ["Mg", "4i", 0.0406, 0, 0.3714], ["Mg", "4i", 0.3144, 0, 0.5389], ["Mg", "4i", 0.4061, 0, 0.3175], ["In", "4i", 0.195, 0, 0.701], ["In", "4i", 0.4767, 0, 0.8322]], "relaxed_in": "r²SCAN", "starting_structure": "a calculated one from the Alexandria database"}, "values": {"filled_shells": {"In 5s": {"electrons_per_atom": 1.6, "centre_eV": -5.53, "lower_mark_eV": -7.1, "upper_mark_eV": -2.1}, "In 5p": {"electrons_per_atom": 3.5, "centre_eV": -1.72, "lower_mark_eV": -4.1, "upper_mark_eV": -0.3}}, "states_at_the_fermi_level_per_eV_per_atom": 0.37, "mean_states_per_eV_per_atom_in_ranges_from_the_fermi_level": {"−1.5 to 0 eV": 0.52, "−0.3 to 0 eV": 0.46, "0 to 0.3 eV": 0.32, "0 to 1.5 eV": 0.33}, "shares_at_the_fermi_level_percent": {"In 5p": 62, "Sr 4d": 18, "In 5s": 3, "the rest": 18}, "states_at_the_fermi_level_per_eV_per_atom_of_its_element": {"Sr 4d": 0.4, "In 5s": 0.029, "In 5p": 0.69}}, "ground_state": {"method": "r²SCAN", "program": "our DFT code", "energy_above_hull_meV_per_atom": 18, "magnetic_order": "none"}, "notes_on_the_results": {"notes": ["Within 1.5 eV of the Fermi level the density of states, per eV and atom and averaged over about 0.1 eV, is highest (0.63) at −0.55 eV. Within 1.5 eV of the Fermi level it is lowest (0.26) at +0.55 eV."]}, "run_times": {"this_property": ["Our DFT code, r²SCAN single point with density of states, 2 runs (12 atoms, 320 k-points, 1,800-point k-mesh for the density of states): 69 to 84 s each on 16 vCPUs (AMD EPYC).", "Of these, the runs added for the analysis of the shells (methods run: r²SCAN) used 22 vCPU-minutes.", "Of these, the runs added for the analysis of the Fermi level (methods run: r²SCAN) used 18 vCPU-minutes.", "A calculation may also rest on runs that weren't added for it."]}}